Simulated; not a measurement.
{"formula": "Pb2PdBr6", "space_group": "P2_1/c", "property": "Seebeck coefficient against doping and temperature", "of": {"carriers": "electrons"}, "method": {"name": "Boltzmann equation at a constant relaxation time, on HSE06's bands with spin–orbit coupling, as our own script fitted them to its levels and r²SCAN's", "program": "The DFT code and BoltzTraP2 26.3.1", "known_error": "In our only tests with gaps over 1 eV in r²SCAN, on three oxides and TiCoSb, whose gaps reach 2.2 eV, it fell short of all 14 measured coefficients, typically by a third. Our checks add no k-points between the lines that a note describes, so a value can occasionally be off by several times what they show, above all where many bands cross near an edge, as in a supercell."}, "notes": ["Each mass is that of one parabolic band with as many electrons and the same conductivity or Seebeck coefficient.", "The values without an axis are for grains of all orientations side by side. In so low a symmetry the axes are the conductivity's principal ones, which are found anew at each doping and temperature.", "While one sign of carrier conducts, the coefficient depends on how the relaxation time changes with energy, and not on its length. The second set of values has scattering in proportion to the density of states, which in doped crystals missed measurements by more, nearly always falling short, and sometimes had the wrong sign.", "The highest power factor is sought among the dopings of 10¹⁷ to 10²¹ per cm³ that give the coefficient the carriers' own sign, and leave the Fermi level within 0.5 eV of the gap.", "Doping only moves the Fermi level in the static crystal's bands, which is crude at 10²¹ per cm³. Phonon drag and polarons are left out, and whether the crystal can be so doped or so heated isn't calculated.", "The remaining notes are on the crystal's structure and ground state.", "In our tests on compounds of Rh, Ir, Pd, Pt or Au with oxygen or a halogen, the gap in r²SCAN+rVV10 was typically 30 to 50% narrower than HSE06's, which may itself be too wide."], "values": {"net_doping_per_cm3": [1e+18, 1e+19, 1e+20, 1e+21], "seebeck_coefficient_microvolt_per_K": {"300 K": [-649, -451, -257, -87], "600 K": [-719, -521, -323, -125], "900 K": [-742, -544, -345, -140]}, "seebeck_coefficient_with_scattering_by_density_of_states_microvolt_per_K": {"300 K": [-588, -390, -194, -20], "600 K": [-671, -472, -274, -80], "900 K": [-709, -511, -312, -112]}, "seebeck_coefficient_by_axis_microvolt_per_K": {"best conducting": {"300 K": [-640, -442, -248, -89], "600 K": [-720, -521, -324, -131], "900 K": [-746, -548, -349, -146]}, "second": {"300 K": [-650, -452, -257, -89], "600 K": [-721, -522, -324, -127], "900 K": [-743, -545, -346, -142]}, "third": {"300 K": [-661, -463, -268, -82], "600 K": [-717, -518, -319, -114], "900 K": [-734, -536, -337, -130]}}, "conductivity_over_relaxation_time_1e18_per_ohm_m_s": {"300 K": [0.012, 0.11, 1.1, 7.5], "600 K": [0.0062, 0.062, 0.6, 4.6], "900 K": [0.004, 0.04, 0.39, 3.2]}, "conductivity_over_relaxation_time_by_axis_1e18_per_ohm_m_s": {"best conducting": {"300 K": [0.013, 0.13, 1.3, 8.3], "600 K": [0.0069, 0.068, 0.67, 5.2], "900 K": [0.0045, 0.045, 0.44, 3.7]}, "second": {"300 K": [0.012, 0.12, 1.1, 7.7], "600 K": [0.0064, 0.064, 0.62, 4.9], "900 K": [0.0042, 0.042, 0.41, 3.4]}, "third": {"300 K": [0.0094, 0.094, 0.91, 6.5], "600 K": [0.0053, 0.053, 0.51, 3.9], "900 K": [0.0033, 0.033, 0.32, 2.6]}}, "fermi_level_above_the_conduction_band_bottom_eV": {"300 K": [-0.14, -0.08, -0.02, 0.07], "600 K": [-0.34, -0.22, -0.1, 0.03], "900 K": [-0.57, -0.39, -0.21, -0.01]}, "conductivity_mass_in_electron_masses": {"300 K": [2.4, 2.5, 2.6, 3.7], "600 K": [4.6, 4.6, 4.7, 6.1], "900 K": [7.0, 7.1, 7.2, 8.8]}, "seebeck_mass_in_electron_masses": {"300 K": [3.3, 3.3, 3.3, 3.1], "600 K": [2.9, 2.9, 2.8, 2.4], "900 K": [2.3, 2.3, 2.2, 1.9]}, "highest_power_factor_over_relaxation_time_1e10_W_per_m_K2_s": {"300 K": 8.8, "600 K": 9.2, "900 K": 7.4}, "doping_at_that_power_factor_per_cm3": {"300 K": 3e+20, "600 K": 4e+20, "900 K": 5e+20}, "seebeck_coefficient_at_that_power_factor_microvolt_per_K": {"300 K": -173, "600 K": -195, "900 K": -200}, "gap_of_these_bands_eV": 2.34}, "structure": {"cell": {"a": 9.493, "b": 6.612, "c": 8.338, "beta": 90.5}, "sites": [["Pb", "4e", 0.2771, 0.0459, 0.6174], ["Pd", "2a", 0, 0, 0], ["Br", "4e", 0.0537, 0.193, 0.3453], ["Br", "4e", 0.2452, 0.6156, 0.4737], ["Br", "4e", 0.4418, 0.1466, 0.327]], "relaxed_in": "r²SCAN+rVV10", "starting_structure": "a calculated one from the Materials Project"}, "ground_state": {"method": "r²SCAN+rVV10", "program": "dft", "energy_above_hull_meV_per_atom": 1, "magnetic_order": "none"}, "notes_on_the_results": {"notes": ["The bands are r²SCAN's, corrected by a fit to HSE06's own levels at 47 k-points. Near the edges the fit misses a point that is left out of it by about 8 meV, on average.", "The bands have a gap of 2.34 eV, against a gap of 1.32 eV in r²SCAN with spin–orbit coupling.", "Within 0.3 eV of their bottom, the conduction bands have minima at the zone-boundary point k = (0.5, 0.5, 0) (one valley, shared by 2 bands) and at the zone-boundary point k = (0.5, 0, −0.5) (one valley, 0.11 eV higher). Here k is in the reciprocal axes of the conventional cell. Valleys with a barrier of under 15 meV between them count as one. Where two bands cross, the interpolation can make the crossing look like a valley.", "The sums count the calculated bands' states within 1.2 eV of the band edges, with BoltzTraP2's limit on the Fermi function's argument (fd._FD_XMAX) set to 60. For the second set, our script finds the mean squared velocity at each energy in bins of 0.005 meV, on up to eight randomly shifted k-meshes.", "BoltzTraP2 interpolated the bands from 315 k-points that symmetry leaves distinct, and misses further points near the edges by about 1 meV. The crystal's lattice planes lie up to 9.5 Å apart, so each k-point near a band edge was put on a line of 12 across the zone, at right angles to those planes. As a check, the sums were repeated with lines of half as many, and with a Fourier series that is smoother from one line to the next, each time with other random shifts. That changes the given tables of Seebeck coefficients and conductivities by 1% or less, with a coefficient's size taken as at least 86 μV/K and at most 500."]}, "run_times": {"this_property": ["r²SCAN single point (18 atoms, 24 k-points): 16 s on 4 vCPUs (AMD EPYC).", "r²SCAN single point (18 atoms, 72 k-points): 13 s on 16 vCPUs (AMD EPYC).", "r²SCAN single point with band energies, 3 runs (18 atoms, 24 k-points): from 8 s (bands at 45 k-points) to 20 s (bands at 73 k-points) on 16 vCPUs (AMD EPYC), summing to 37 s.", "r²SCAN single point with band energies (18 atoms, 24 k-points, bands at 5 k-points): 17 s on 4 vCPUs (AMD EPYC).", "r²SCAN+SOC single point with band energies, 5 runs (18 atoms, 24 k-points): from 23 s (bands at 5 k-points) to 74 s (bands at 78 k-points) on 16 vCPUs, summing to 3.6 min.", "Gaussian-process model of a hybrid's correction to the bands, 4 runs: 2 to 3 s each on 4 vCPUs (AMD EPYC), summing to 9 s.", "HSE06+SOC single point with band energies, 4 runs (18 atoms, 8 k-points, light settings): from 68 s (bands at 9 k-points) to 4.2 min (bands at 12 k-points) on 32 vCPUs, summing to 11 min.", "r²SCAN+SOC single point with band energies, 3 runs (18 atoms, 24 k-points): from 69 s (bands at 65 k-points) to 98 s (bands at 66 k-points) on 16 vCPUs (Intel Xeon), summing to 4.1 min.", "BoltzTraP2, band interpolation and Boltzmann transport, 3 runs (18 atoms, 18 bands): from 10 s (162 irreducible k-points) to 13 s (315 irreducible k-points) on 4 vCPUs (AMD EPYC), summing to 33 s.", "BoltzTraP2, band interpolation and search for valleys (18 atoms, 18 bands, 124 irreducible k-points): 2 s on 4 vCPUs (AMD EPYC).", "Together these used 8.2 vCPU-hours."]}}